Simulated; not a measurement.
{"formula": "C16H14O10", "space_group": "P-1", "property": "electric field gradients and quadrupole couplings", "method": {"name": "r²SCAN+rVV10", "program": "dft", "known_error": "In our tests on 74 crystals, 83 quadrupole couplings of various elements lay typically 10% from the measured ones, and within 25% four times in five, though small ones can be far off."}, "notes": ["The gradients are for atoms at rest. Vzz is the tensor's principal value of largest size. A coupling is the size of eQVzz/h, for the isotope's tabulated quadrupole moment Q (Stone, IAEA, INDC(NDS)-0833, 2021). A site's number counts its element's sites in the structure's order.", "Our tests had no ²H. Where water or a CH₃, NH₃ or NH₄ group turns, a measured coupling is an average, and can be far smaller.", "The remaining notes are on the crystal's structure and ground state.", "In a crystal of molecules, the gap in r²SCAN+rVV10 was typically 35 to 45% narrower than by G₀W₀ in our tests."], "caution": "The crystal's structure or ground state is in some doubt; see the notes after the results.", "structure": {"cell": {"a": 6.083, "b": 5.791, "c": 10.896, "alpha": 91.76, "beta": 92.79, "gamma": 112.65}, "sites": [["C", "2i", 0.0141, 0.1198, 0.1651], ["C", "2i", 0.037, 0.7387, 0.6265], ["C", "2i", 0.0476, 0.9247, 0.9618], ["C", "2i", 0.0768, 0.7411, 0.7625], ["C", "2i", 0.203, 0.8226, 0.0132], ["C", "2i", 0.2266, 0.633, 0.8162], ["C", "2i", 0.2886, 0.6781, 0.9417], ["C", "2i", 0.2991, 0.4545, 0.745], ["H", "2i", 0.1304, 0.0426, 0.2107], ["H", "2i", 0.1942, 0.311, 0.5047], ["H", "2i", 0.2574, 0.852, 0.1103], ["H", "2i", 0.267, 0.8172, 0.3872], ["H", "2i", 0.4014, 0.595, 0.9854], ["H", "2i", 0.4638, 0.6918, 0.2617], ["H", "2i", 0.5198, 1.0105, 0.3669], ["O", "2i", 0.1794, 0.3325, 0.6533], ["O", "2i", 0.2036, 0.7953, 0.5589], ["O", "2i", 0.1853, 0.3149, 0.4131], ["O", "2i", 0.3792, 0.8804, 0.3236], ["O", "2i", 0.4906, 0.4305, 0.7917]], "relaxed_in": "r²SCAN+rVV10", "starting_structure": "a measured one from the Crystallography Open Database"}, "values": {"sites": {"C1": {"Vzz_1e21_V_per_m2": 3.24, "asymmetry": 0.22}, "C2": {"Vzz_1e21_V_per_m2": 3.76, "asymmetry": 0.74}, "C3": {"Vzz_1e21_V_per_m2": 2.9, "asymmetry": 0.36}, "C4": {"Vzz_1e21_V_per_m2": 2.13, "asymmetry": 0.66}, "C5": {"Vzz_1e21_V_per_m2": 3.26, "asymmetry": 0.1}, "C6": {"Vzz_1e21_V_per_m2": 2.09, "asymmetry": 0.64}, "C7": {"Vzz_1e21_V_per_m2": 3.35, "asymmetry": 0.13}, "C8": {"Vzz_1e21_V_per_m2": 3.65, "asymmetry": 0.7}, "H1": {"Vzz_1e21_V_per_m2": 2.74, "asymmetry": 0.09, "isotope": "2H", "quadrupole_coupling_size_MHz": 0.189, "highest_NQR_line_MHz": 0.146}, "H2": {"Vzz_1e21_V_per_m2": 2.81, "asymmetry": 0.12, "isotope": "2H", "quadrupole_coupling_size_MHz": 0.194, "highest_NQR_line_MHz": 0.152}, "H3": {"Vzz_1e21_V_per_m2": 2.8, "asymmetry": 0.08, "isotope": "2H", "quadrupole_coupling_size_MHz": 0.193, "highest_NQR_line_MHz": 0.149}, "H4": {"Vzz_1e21_V_per_m2": 3.78, "asymmetry": 0.11, "isotope": "2H", "quadrupole_coupling_size_MHz": 0.261, "highest_NQR_line_MHz": 0.203}, "H5": {"Vzz_1e21_V_per_m2": 2.94, "asymmetry": 0.05, "isotope": "2H", "quadrupole_coupling_size_MHz": 0.203, "highest_NQR_line_MHz": 0.155}, "H6": {"Vzz_1e21_V_per_m2": 1.87, "asymmetry": 0.14, "isotope": "2H", "quadrupole_coupling_size_MHz": 0.129, "highest_NQR_line_MHz": 0.101}, "H7": {"Vzz_1e21_V_per_m2": 3.36, "asymmetry": 0.14, "isotope": "2H", "quadrupole_coupling_size_MHz": 0.232, "highest_NQR_line_MHz": 0.182}, "O1": {"Vzz_1e21_V_per_m2": -14.4, "asymmetry": 0.33, "Vzz_axis": "at 89° to its shortest bond (to C)", "isotope": "17O", "quadrupole_coupling_size_MHz": 8.89, "highest_NQR_line_MHz": 2.61}, "O2": {"Vzz_1e21_V_per_m2": -13.1, "asymmetry": 0.36, "Vzz_axis": "at 89° to its shortest bond (to C)", "isotope": "17O", "quadrupole_coupling_size_MHz": 8.1, "highest_NQR_line_MHz": 2.37}, "O3": {"Vzz_1e21_V_per_m2": 12.7, "asymmetry": 0.2, "Vzz_axis": "at 45° to the line to its nearest atom, an H", "isotope": "17O", "quadrupole_coupling_size_MHz": 7.84, "highest_NQR_line_MHz": 2.33}, "O4": {"Vzz_1e21_V_per_m2": -13.1, "asymmetry": 0.79, "Vzz_axis": "at 85° to the line to its nearest atom, an H", "isotope": "17O", "quadrupole_coupling_size_MHz": 8.13, "highest_NQR_line_MHz": 2.23}, "O5": {"Vzz_1e21_V_per_m2": 12.2, "asymmetry": 0.12, "Vzz_axis": "at 46° to the line to its nearest atom, an H", "isotope": "17O", "quadrupole_coupling_size_MHz": 7.55, "highest_NQR_line_MHz": 2.26}}}, "ground_state": {"method": "r²SCAN+rVV10", "program": "dft", "energy_above_hull_meV_per_atom": 139, "magnetic_order": "none"}, "notes_on_the_results": {"notes": ["By Löwdin's projections, O1's p orbital along the axis of Vzz holds 1.84 electrons, and the two across it 1.49 each on average; O2's p orbital along the axis of Vzz holds 1.80 electrons, and the two across it 1.49 each on average; O4's p orbital along the axis of Vzz holds 1.91 electrons, and the two across it 1.57 each on average. These counts move charge from anions to cations, so they compare only between sites with like neighbours, and to about 0.03 electron. In our tests such counts followed large changes of a gradient, but not always those of about 10%.", "The remaining notes are on the crystal's structure and ground state.", "The crystal's relaxation moved far from the starting structure.", "Its volume ends 9% smaller and its cell's b ends 13% shorter than in the measured structure from which it began. The calculation leaves out thermal and zero-point expansion."]}, "run_times": {"this_property": ["r²SCAN+rVV10 single point with electric field gradients (40 atoms, 120 k-points): 19 s on 16 vCPUs (AMD EPYC).", "r²SCAN+rVV10 single point (40 atoms, 120 k-points): 28 s on 16 vCPUs (AMD EPYC).", "Together these used 13 vCPU-minutes."]}}